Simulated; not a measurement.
{"reaction": "AsH3 → AsH + H2", "what": "Reductive elimination of H–H from arsine, in the gas", "about": "Each species is calculated as one uncharged molecule in vacuum, in its lowest form found, whatever its form in a real solid, liquid or vapour. Molecules are chosen to fill series, and some have never been made.", "series": ["Reductive elimination of H–H from MH3, in the gas", "Reductive elimination of H–X from AsH2X, in the gas"], "method": {"program": "The DFT code, in Gaussian basis sets, with all electrons and scalar relativity (X2C).", "structures": "Shapes, conformers and spins were searched with the learned potential OrbMol-v2. The lowest few of each spin were then relaxed in PBE0-D3(BJ), which also gave the harmonic vibrations. That used x2c-TZVPPall on C and H, and the energies' basis on other atoms.", "energies": "Single points on those structures, each with a search for lower electronic states, in x2c-TZVPPall (quadruple zeta from K on) with added diffuse functions, and with no counterpoise correction. Open shells are unrestricted, and so is a singlet where that lowers it. Each species has the spin that is lowest in ωB97M-V, which is the main method. ωB97M(2) is a double hybrid.", "CCSD(T)": "On restricted Hartree–Fock orbitals, in x2c-TZVPPall, plus MP2's change on going to x2c-QZVPPall with added diffuse functions. Hf to Hg instead have cc-pwCVTZ-PP and cc-pwCVQZ-PP, with core potentials. The valence is correlated, with any shells just under it, and the rest is frozen. It isn't extrapolated to a complete basis.", "thermal_terms": "An ideal gas at 1 bar, of rigid rotors with PBE0-D3(BJ)'s unscaled harmonic vibrations. The entropy of modes under about 100 cm⁻¹ is damped by Grimme's formula. Only one conformer counts, so entropies and free energies of floppy molecules are rough. All the methods share these terms, and the spin–orbit shift.", "charges_and_bond_orders": "Intrinsic charges and spin populations come from the DFT code's own form of intrinsic atomic orbitals, and bond orders are Wiberg–Mayer indices in similar orbitals.", "spin_orbit_coupling": "Only degenerate radicals' first-order lowering is counted, from their PBE0 orbitals, or for a free atom from the DFT code's built-in PBE atom."}, "check_against_measurements": "This reaction counts as unchecked, as the check had too few cases like it. On 16 measured enthalpies of reductive elimination (of H2, CH4, SiH4 or a halogen, mostly from groups 13 and 14), ωB97M-V is off by a mean of 11 kJ/mol (3.7%), and passes the marks that were set beforehand.", "check_of_the_search": "Of 139 random reactions that were searched again, with 2.5 times the effort and other random starts, 0 of 263 species and 2 of 32 saddles came out over 4 kJ/mol lower. The largest fall in a barrier was 41 kJ/mol (13%). The reaction enthalpies moved by a mean of 0.1 kJ/mol (0.04%). That leaves out 1 whose repeat hadn't ended.", "products_less_reactants": {"enthalpy_at_298_K_kJ_per_mol": {"ωB97M-V": 164.4, "PBE0-D3(BJ)": 170.8, "r²SCAN-D4": 165.5, "ωB97M(2)": 170.7, "CCSD(T)": 162.2}, "agreement": "The 5 values agree on its sign. They span 9 kJ/mol, or 5% of ωB97M-V's.", "its_parts_kJ_per_mol": {"ωB97M-V electronic energy": 175.4, "spin–orbit shift": -0.7, "PBE0-D3(BJ) zero-point energy": -18.0, "heating to 298 K": 7.7}, "PBE0-D3(BJ)_entropy_at_298_K_J_per_mol_K": 116, "ωB97M-V_Gibbs_energy_at_1_bar_kJ_per_mol": {"298 K": 130, "500 K": 106, "700 K": 81}, "D3(BJ)_dispersion's_part_of_PBE0's_value_kJ_per_mol": 2.0}, "barrier": {"path": "One step, in the reactant's spin, in which a hydrogen moves from the centre to the ligand, which leaves. No other mechanism was searched, and one may be faster. No saddle in the product's spin was searched, nor the crossing to it, so the real rate may be higher or lower by powers of ten.", "no_result": "The learned potential OrbMol-v2 found a saddle point, but neither PBE0-D3(BJ) nor ωB97M-V gave one from it that joins these reactants and products. That doesn't show that there is none."}, "species": [{"species": "AsH3", "name": "arsine", "formula": "H3As", "spin": "singlet", "starts_relaxed": {"by the learned potential": 16, "by DFT, until clearly higher": 3}, "in_PBE0-D3(BJ)": {"bonds_to_the_centre": [{"ligand": "H", "count": 3, "distances_Å": {"As–H": 1.518}, "bond_order": 1.0, "relaxed_force_constant_N_per_m": 284, "ligand's_intrinsic_charge_e": -0.01}], "angles_degrees": {"H–As–H": [92]}, "centre's_charge_e": {"intrinsic": 0.03, "Bader": 0.8}, "dipole_moment_D": 0.23, "highest_filled_level_eV": -7.91, "orbital_gap_eV": 7.56, "zero_point_energy_kJ_per_mol": 57.3, "entropy_at_298_K_J_per_mol_K": 223, "strongest_harmonic_infrared_bands_[cm⁻¹,km/mol]": [[924, 24], [1016, 21], [2198, 75], [2213, 201]], "atoms_Å": "As 0.000 0.000 0.000; H -1.062 0.108 -1.080; H -0.704 1.030 0.864; H 0.853 1.067 -0.663"}}, {"species": "AsH", "name": "arsenic monohydride", "formula": "HAs", "spin": "triplet", "⟨S²⟩_in_ωB97M-V": 2.004, "spins_tried": ["singlet", "triplet"], "starts_relaxed": {"by the learned potential": 18, "by DFT, until clearly higher": 2}, "in_PBE0-D3(BJ)": {"bonds_to_the_centre": [{"ligand": "H", "count": 1, "distances_Å": {"As–H": 1.528}, "bond_order": 1.0, "relaxed_force_constant_N_per_m": 274, "ligand's_intrinsic_charge_e": -0.01}], "centre's_charge_e": {"intrinsic": 0.01, "Bader": 0.28}, "centre's_intrinsic_spin_population": 2.05, "dipole_moment_D": 0.14, "highest_filled_level_eV": -6.99, "orbital_gap_eV": 4.14, "zero_point_energy_kJ_per_mol": 12.9, "entropy_at_298_K_J_per_mol_K": 208, "strongest_harmonic_infrared_bands_[cm⁻¹,km/mol]": [[2162, 119]], "atoms_Å": "As 0.000 0.000 0.000; H -1.428 -0.419 0.349"}}, {"species": "H2", "name": "hydrogen", "formula": "H2", "smiles": "[H][H]", "spin": "singlet"}], "run_times": ["search over shapes, conformers and spins, with the learned potential OrbMol-v2, 3 runs (2 to 4 atoms): 10 to 14 s each on 4 vCPUs (AMD EPYC).", "PBE0-D3(BJ) relaxations and vibrations, in the DFT code, 3 runs (2 to 4 atoms): 3 to 24 s each on 4 vCPUs (AMD EPYC).", "single points in four functionals, with PBE0's charges and bond orders, in the DFT code, 3 runs (2 to 4 atoms): 10 s each on 4 vCPUs (AMD EPYC).", "CCSD(T) in a triple-zeta basis, and MP2 in a quadruple-zeta one, in the DFT code, 3 runs (2 to 4 atoms): 3 to 5 s each on 4 vCPUs (AMD EPYC).", "search for the saddle point, with the learned potential OrbMol-v2 (4 atoms): 37 s on 4 vCPUs (AMD EPYC).", "PBE0-D3(BJ) saddle search and vibrations, in the DFT code (4 atoms): 56 s on 4 vCPUs (AMD EPYC).", "ωB97M-V saddle search, relaxations and vibrations, in the DFT code (4 atoms): 183 s on 4 vCPUs (AMD EPYC)."]}